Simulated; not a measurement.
{"formula": "CaGaGe", "space_group": "P6_3/mmc", "property": "Seebeck coefficient against doping and temperature", "of": {"carriers": "electrons"}, "method": {"name": "Boltzmann equation at a constant relaxation time, on r²SCAN's bands with spin–orbit coupling", "program": "The DFT code and BoltzTraP2 26.3.1", "known_error": "In our tests on six undoped semimetals at 300 K, it had the wrong sign in four, and missed the measured coefficients by 9 to 177 μV/K. In later tests with the DFT code on ScAs and WSi₂, whose bands overlap by over 1 eV, it had the right signs, and missed their small coefficients by up to 7 μV/K. Our only test on a doped crystal whose bands overlap by over 0.1 eV in r²SCAN was Cu₃SbSe₄, which is really a semiconductor, and there it missed measured coefficients by up to 340 μV/K. Our checks add no k-points between the lines that a note describes, so a value can occasionally be off by several times what they show, above all where many bands cross near an edge, as in a supercell."}, "notes": ["Each mass is that of one parabolic band with as many electrons and the same conductivity or Seebeck coefficient. Those are of the electrons alone, and count the undoped crystal's own among them.", "The values without an axis are for grains of all orientations side by side.", "While one sign of carrier conducts, the coefficient depends on how the relaxation time changes with energy, and not on its length. The second set of values has scattering in proportion to the density of states, which in doped crystals missed measurements by more, nearly always falling short, and sometimes had the wrong sign. Among undoped semimetals it had the measured sign in CoSi, NbP, NbAs, TaAs and ScAs, but on r²SCAN's bands not in Fe₂VAl.", "Doping only moves the Fermi level in the static crystal's bands, which is crude at 10²¹ per cm³. Phonon drag and polarons are left out, and whether the crystal can be so doped or so heated isn't calculated."], "caution": "Some of these results are doubtful; see the notes after them.", "structure": {"cell": {"a": 4.186, "c": 17.503}, "sites": [["Ca", "2a", 0, 0, 0], ["Ca", "2b", 0, 0, 0.25], ["Ga", "4f", "1/3", "2/3", 0.152], ["Ge", "4f", "1/3", "2/3", 0.6113]], "relaxed_in": "r²SCAN", "starting_structure": "a measured one from the Crystallography Open Database"}, "values": {"net_doping_per_cm3": [1e+18, 1e+19, 1e+20, 1e+21], "seebeck_coefficient_microvolt_per_K": {"300 K": [-18, -18, -19, -18], "600 K": [-33, -33, -33, -32], "900 K": [-42, -42, -43, -43]}, "seebeck_coefficient_with_scattering_by_density_of_states_microvolt_per_K": {"300 K": [-1, -2, -5, -11], "600 K": [6, 6, 4, -15], "900 K": [6, 6, 4, -14]}, "seebeck_coefficient_by_axis_microvolt_per_K": {"a": {"300 K": [-15, -15, -16, -27], "600 K": [-32, -33, -34, -46], "900 K": [-44, -44, -46, -57]}, "c": {"300 K": [null, null, null, null], "600 K": [-33, -33, -32, -21], "900 K": [-41, -41, -40, -29]}}, "conductivity_over_relaxation_time_1e18_per_ohm_m_s": {"300 K": [100, 100, 110, 130], "600 K": [100, 100, 110, 130], "900 K": [110, 110, 110, 130]}, "conductivity_over_relaxation_time_by_axis_1e18_per_ohm_m_s": {"a": {"300 K": [67, 67, 68, 86], "600 K": [71, 71, 72, 90], "900 K": [75, 75, 77, 95]}, "c": {"300 K": [180, 180, 180, 210], "600 K": [170, 170, 180, 210], "900 K": [170, 170, 170, 200]}}, "undoped_seebeck_coefficient_microvolt_per_K": {"300 K": -18, "600 K": -33, "900 K": -42}, "undoped_seebeck_coefficient_with_scattering_by_density_of_states_microvolt_per_K": {"300 K": -1, "600 K": 6, "900 K": 6}, "undoped_seebeck_coefficient_by_axis_microvolt_per_K": {"a": {"300 K": -15, "600 K": -32, "900 K": -44}, "c": {"300 K": null, "600 K": -33, "900 K": -41}}, "undoped_conductivity_over_relaxation_time_1e18_per_ohm_m_s": {"300 K": 100, "600 K": 100, "900 K": 110}, "undoped_conductivity_over_relaxation_time_by_axis_1e18_per_ohm_m_s": {"a": {"300 K": 67, "600 K": 71, "900 K": 75}, "c": {"300 K": 180, "600 K": 170, "900 K": 170}}, "undoped_carriers_of_each_sign_per_cm3": {"300 K": 9.7e+20, "600 K": 1e+21, "900 K": 1.1e+21}, "fermi_level_above_the_conduction_band_bottom_eV": {"300 K": [0.27, 0.27, 0.28, 0.35], "600 K": [0.26, 0.26, 0.27, 0.35], "900 K": [0.25, 0.25, 0.26, 0.34]}, "conductivity_mass_in_electron_masses": {"300 K": [0.54, 0.54, 0.56, 0.62], "600 K": [0.56, 0.56, 0.57, 0.62], "900 K": [0.59, 0.59, 0.59, 0.64]}, "seebeck_mass_in_electron_masses": {"300 K": [1.5, 1.5, 1.5, 1.7], "600 K": [1.5, 1.5, 1.6, 1.6], "900 K": [1.5, 1.5, 1.5, 1.5]}, "highest_power_factor_over_relaxation_time_1e10_W_per_m_K2_s": {"300 K": null, "600 K": 13, "900 K": 24}, "doping_at_that_power_factor_per_cm3": {"300 K": null, "600 K": 1e+21, "900 K": 1e+21}, "seebeck_coefficient_at_that_power_factor_microvolt_per_K": {"300 K": null, "600 K": -32, "900 K": -43}, "overlap_of_these_bands_eV": 1.11}, "ground_state": {"method": "r²SCAN", "program": "dft", "energy_above_hull_meV_per_atom": 0, "magnetic_order": "none"}, "notes_on_the_results": {"notes": ["The undoped crystal's own electrons and holes change the coefficient by 10 μV/K or more up to 10²¹ per cm³ at 300 K, up to 10²¹ at 600 K and up to 10²¹ at 900 K, and the second set's often at heavier doping and lower temperature too. Those values hang on the overlap, and on giving electrons and holes the same relaxation time. r²SCAN can close a real gap. HSE06 gives these bands no gap.", "The bands have an overlap of 1.11 eV, against an overlap of 1.08 eV without spin–orbit coupling. A narrow gap or an overlap can change much with the method, and these results with it.", "The sums count the calculated bands' states within 1.2 eV of the band edges, with BoltzTraP2's limit on the Fermi function's argument (fd._FD_XMAX) set to 60. For the second set, our script finds the mean squared velocity at each energy in bins of 0.005 meV, on up to eight randomly shifted k-meshes.", "BoltzTraP2 interpolated the bands from 2,379 k-points that symmetry leaves distinct, and misses further points in and around the overlap by about 1 meV. The crystal's lattice planes lie up to 17.5 Å apart, so each k-point near a band edge was put on a line of 12 across the zone, at right angles to those planes. As a check, the sums were repeated with lines of half as many, and with a Fourier series that is smoother from one line to the next, and on a coarser mesh of the interpolated bands, each time with other random shifts. That changes the given tables of Seebeck coefficients and conductivities by 5% or less, with a coefficient's size taken as at least 86 μV/K and at most 500. Any that it changes by over 5%, or doesn't give, is null, as is an axis's coefficient wherever its conductivity is. So is any mass or power factor that rests on one, or itself changes by over 10%, or whose best doping isn't settled.", "If the real crystal has a gap, even HSE06 may leave it too narrow or closed, since the structure was relaxed without one, which can move the bonds that set it.", "The undoped values hang on the overlap, and the coefficient above all on the assumption that electrons and holes have the same relaxation time. At 600 and 900 K the two sets disagree even in its sign, so the bands alone don't settle it.", "The highest power factor is sought among the dopings of 10¹⁷ to 10²¹ per cm³ that give the coefficient the carriers' own sign, and leave the Fermi level within 0.5 eV of the overlap. At 600 and 900 K it is still rising at one of those limits. At 600 and 900 K its coefficient is under 100 μV/K in size, so the carriers' own conduction of heat would leave a poor thermoelectric.", "The remaining notes are on the crystal's structure and ground state.", "Learned potentials relaxed some other structures of this formula and put them higher, and DFT didn't calculate them, so one may still be lower."]}, "run_times": {"this_property": ["r²SCAN+SOC single point with band energies, 14 runs (12 atoms, 300 k-points): from 22 s (bands at 24 k-points) to 3.6 min (bands at 219 k-points) on 16 vCPUs, summing to 28 min.", "BoltzTraP2, band interpolation and Boltzmann transport, 4 runs (12 atoms, 20 bands): from 97 s to 4.8 min (both of those: 2,379 irreducible k-points) on 4 vCPUs (AMD EPYC), summing to 12 min.", "Together these used 8.3 vCPU-hours."]}}